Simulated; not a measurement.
{"formula": "CaCu3Fe4O12", "space_group": "Im-3", "property": "magnetic ground state among collinear orders", "method": {"name": "r²SCAN+U (U = 2.5 eV on Fe)", "program": "dft", "known_error": "On oxides and halides with a U in our tests, it told rightly whether a magnet has a net moment or is an antiferromagnet in 158 of 184, missed measured ordered moments by 0.3 μB on average, and gave an order to 10 of 11 that really have none. Its competing phases and elements may have used any of our builds. Put on one zero, their energies agreed within 0.13 meV per atom in nine of ten, but about one magnetic run in fifty ended in another state."}, "notes": ["The moments are spins alone, and a site's is that within a sphere whose radius is about 0.4 of its atom's shortest bond.", "r²SCAN binds monovalent Cu in oxides too weakly against divalent Cu and the metal, by about 0.1 eV for each Cu atom in our test against measurement. So it makes Cu₂O unstable against CuO and Cu, though the real one is stable."], "caution": "Some of these results are doubtful; see the notes after them.", "values": {"magnetic_order": "antiferromagnetic", "kind_of_order_is_decided_in_this_method": true, "net_moment_μB_per_formula_unit": 0.0, "site_moments_μB": {"Fe": [3.82, -3.82], "O": [0.08, -0.08, 0.0]}, "list_of_orders": [{"order": "the ground state's order (spins opposed in 2/3 of the Fe–Fe pairs at 3.68 Å and 2/3 at 5.20 Å)", "energy_meV_per_magnetic_atom": -29}, {"order": "spins opposed in 1/3 of the Fe–Fe pairs at 3.68 Å and 2/3 at 5.20 Å", "energy_meV_per_magnetic_atom": -27}, {"order": "spins opposed in all of the Fe–Fe pairs at 3.68 Å and none at 5.20 Å", "energy_meV_per_magnetic_atom": -24}, {"order": "spins opposed in 1/3 of the Fe–Fe pairs at 3.68 Å and half at 5.20 Å", "energy_meV_per_magnetic_atom": -14.3}, {"order": "parallel spins", "energy_meV_per_magnetic_atom": 0}]}, "structure": {"cell": {"a": 7.344}, "sites": [["Ca", "2a", 0, 0, 0], ["Cu", "6b", 0, 0.5, 0.5], ["Fe", "8c", 0.25, 0.25, 0.25], ["O", "24g", 0, 0.1687, 0.313]], "relaxed_in": "r²SCAN+U (U = 2.5 eV on Fe)", "starting_structure": "a calculated one from the Materials Project"}, "ground_state": {"method": "r²SCAN+U", "program": "dft", "energy_above_hull_meV_per_atom": 44}, "notes_on_the_results": {"notes": ["By their coarse meshes of k-points, the list's energies can be several meV off.", "Spins are opposed in 2/3 of the Fe–Fe pairs at 3.67 Å and in 2/3 at 5.19 Å. The spins form alternating (110) layers, 2.6 Å apart.", "This is the lowest state found from nine collinear starts. The list's distances and energies, per Fe, are from rougher runs with fewer k-points, on the structure relaxed from parallel spins. With the two compared states relaxed and with the full k-points, this state lies 31 meV per Fe below parallel spins. The list leaves out the state without moments, which lies at +1951.", "In its magnetic order, a distortion strains the crystal by up to 0.5%, which is averaged out in the structure that is given.", "The electrons with a U may settle in several states, and this is the lowest that a search found in this cell.", "The ground state's Fermi level lies about 0.4 eV below a gap of about 0.3 eV, with 1 hole between them for every 20 atoms.", "The crystal comes out as a metal with its U, which suits insulators: a U favours moments, and an order of charges or orbitals that would open a gap can be missed."]}}